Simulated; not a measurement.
{"formula": "Ba2Sr", "space_group": "I4/mmm", "property": "relaxed structure and formation energy", "method": {"name": "r²SCAN", "program": "dft", "known_error": "On alloys and other crystals with few anions or none in our tests, it missed measured formation enthalpies by 0.05 eV per atom and volumes by 1.5% on average. Its competing phases and elements may have used any of our builds. Put on one zero, their energies agreed within 0.13 meV per atom in nine of ten, but about one magnetic run in fifty ended in another state."}, "notes": ["A learned potential took the relaxation's first steps, and DFT finished it. No distortion of lower symmetry was looked for, except any that an order of spins or orbitals brings, so the crystal may be unstable against one.", "The hull is built from a list of measured and predicted phases of these elements, in the same method. Most of those were relaxed by a learned potential and then loosely by DFT, which in a few left the potential's cell as it was.", "The states at the Fermi level are averaged over about 0.1 eV.", "The formation energy is relative to bcc Ba and fcc Sr (ferromagnetic in r²SCAN, unlike the real metal; the moments lower that metal by about 8 meV per Sr atom)."], "caution": "Some of these results are doubtful; see the notes after them.", "values": {"formation_energy_eV_per_atom": -0.017, "energy_above_hull_meV_per_atom": 1, "cohesive_energy_eV_per_atom": 1.97, "band_gap_eV": 0.0, "states_at_fermi_level_per_eV_per_atom": 0.74, "unenhanced_sommerfeld_coefficient_mJ_per_K2_per_mol_of_atoms": 1.76, "density_g_per_cm3": 3.13, "volume_Å3_per_atom": 64.01, "magnetic_order": "ferromagnetic", "kind_of_order_is_decided_in_this_method": true, "net_moment_μB_per_formula_unit": 0.13, "dimensions_of_bonding": 3, "is_polar": false, "nearest_neighbours_Å": {"Ba–Sr": 4.32}, "neighbours": {"Ba": "4 Sr at 4.32 Å and 9 Ba (4 at 4.45, 1 at 4.96 and 4 at 5.01 Å)", "Sr": "8 Ba at 4.32 Å [cube]"}, "lowest_mixture_of_other_formulas": [{"formula": "Ba13Sr2", "space_group": "P-1", "share_of_atoms": 0.753, "formation_energy_eV_per_atom": -0.022, "structure_is_from": "Alexandria"}, {"formula": "BaSr17", "space_group": "C2/m", "share_of_atoms": 0.247, "formation_energy_eV_per_atom": -0.006, "structure_is_by_analogy": true}], "energy_above_that_mixture_meV_per_atom": 1}, "structure": {"cell": {"a": 5.009, "c": 15.309}, "sites": [["Ba", "4e", 0, 0, 0.3381], ["Sr", "2a", 0, 0, 0]], "relaxed_in": "r²SCAN", "before_relaxation": {"source": "a calculated one from the Alexandria database", "space_group": "I4/mmm", "cell": {"a": 4.446, "c": 18.513}, "sites": [["Ba", "4e", 0, 0, 0.3366], ["Sr", "2a", 0, 0, 0]]}}, "notes_on_the_results": {"notes": ["The crystal's relaxation moved far from the starting structure.", "Learned potentials relaxed some other structures of this formula and put them higher, and DFT didn't calculate them. The nearest are in space groups Fd-3m, R-3m and P6_3/mmc, and are estimated to lie about 135, 135 and 135 meV per atom higher.", "The relaxed crystal is itself among the listed phases, one from OQMD.", "DFT often gives a metal weak moments that the real one lacks, so this one's may not be real."]}, "run_times": {"relaxation_and_ground_state": ["The learned potential PET-MAD, first guess at the structure, which DFT may not use (3 atoms): 10 s on 4 vCPUs (AMD EPYC).", "r²SCAN single point, 11 runs: from 3 s (3 atoms, 200 k-points, light settings) to 26 s (3 atoms, 288 k-points, spin-polarised, light settings) on 4 vCPUs, summing to 2.3 min.", "r²SCAN single point, 2 runs (6 atoms, 144 k-points, spin-polarised, light settings): 7 to 9 s each on 16 vCPUs (AMD EPYC).", "r²SCAN relaxation, 4 runs (3 atoms, 243 k-points): from 20 s (6 steps) to 2.1 min (spin-polarised, 14 steps) on 4 vCPUs (Intel Xeon), summing to 3.3 min.", "r²SCAN relaxation, 4 runs: from 11 s (6 atoms, 128 k-points, spin-polarised, 6 steps) to 33 s (3 atoms, 1,125 k-points, spin-polarised, 4 steps) on 16 vCPUs, summing to 81 s.", "r²SCAN single point with band energies (3 atoms, 1,125 k-points, bands at 127 k-points, spin-polarised): 8 s on 16 vCPUs (AMD EPYC).", "Together these used 51 vCPU-minutes."]}}